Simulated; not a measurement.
{"formula": "YAlO3", "space_group": "Pnma", "property": "relaxed structure and ground state", "method": {"name": "r²SCAN", "program": "dft", "in_general": "The crystal is relaxed with density functional theory in a plane-wave PAW code, using r²SCAN, a meta-GGA functional, with spin. DFT starts from a learned potential's guess (PET-MAD or PET-OMat) where that lies near the starting structure, and from the starting structure too where the guess goes far. A few collinear magnetic orders are tried wherever a moment survives, and the relaxation keeps the starting symmetry unless such an order lowers it. All this is at 0 K, for perfectly ordered crystals, without zero-point energy, spin–orbit coupling, a Hubbard U or long-range dispersion forces."}, "structure": {"cell": {"a": 5.326, "b": 7.378, "c": 5.18}, "sites": [["Y", "4c", 0.0528, 0.25, 0.4879], ["Al", "4a", 0, 0, 0], ["O", "4c", 0.4783, 0.25, 0.584], ["O", "8d", 0.2066, 0.5443, 0.7063]], "relaxed_in": "r²SCAN", "starting_structure": "a calculated one from the Materials Project", "before_relaxation": {"space_group": "Pnma", "cell": {"a": 5.317, "b": 7.372, "c": 5.176}, "sites": [["Y", "4c", 0.0523, 0.25, 0.4881], ["Al", "4a", 0, 0, 0], ["O", "4c", 0.4787, 0.25, 0.5832], ["O", "8d", 0.2066, 0.5439, 0.7063]]}}, "values": {"volume_Å3_per_atom": 10.18, "density_g_per_cm3": 5.35, "formation_energy_eV_per_atom": -3.638, "cohesive_energy_eV_per_atom": 6.88, "band_gap_eV": 6.26, "least_direct_gap_eV": 6.27, "magnetic_order": "none"}, "notes_on_the_results": {"notes": ["Relaxed YAlO₃: space group Pnma, 20 atoms in the primitive cell, 10.18 Å³ per atom, 5.35 g/cm³", "Neighbours: Y has 8 O at 2.25 to 2.58 Å [1 more O at 2.99 Å]. Al has 6 O (2 at 1.90, 2 at 1.91 and 2 at 1.92 Å) [AlO₆ octahedron]. O1 has 2 Al at 1.90 Å (153° apart) and 2 Y at 2.25 and 2.32 Å. O2 has 2 Al at 1.91 and 1.92 Å (152° apart) and 3 Y (1 at 2.29, 1 at 2.46 and 1 at 2.58 Å). The shortest Y–Al distance is 3.01 Å, Y–Y 3.63 Å and Al–Al 3.69 Å.", "Formation energy: −3.638 eV per atom, from hcp Y (space group P6_3/mmc, ferromagnetic in r²SCAN, unlike the real metal; the moments lower it by about 40 meV per atom), fcc Al (space group Fm-3m) and O₂ molecules.", "Magnetism: no moments survive from a start with parallel spins.", "Band gap (r²SCAN): 6.26 eV, indirect, from Γ to a point near k = (0, 0, 0.13). At their nearest, the two edges' k-points lie 0.16 Å⁻¹ apart. The least direct gap is 6.27 eV, at Γ. Here k is in the reciprocal axes of the conventional cell."]}, "run_times": {"this_calculation": ["r²SCAN single point, 2 runs (20 atoms): 10 s (54 k-points, spin-polarised) and 16 s (200 k-points) on 4 vCPUs (Intel Xeon).", "r²SCAN relaxation (20 atoms, 54 k-points, 5 steps): 21 s on 4 vCPUs (Intel Xeon Platinum 8259CL).", "r²SCAN single point with band energies, 2 runs (20 atoms, 54 k-points): 5 s (bands at 12 k-points) and 17 s (bands at 80 k-points) on 4 vCPUs.", "Together these used 4.6 vCPU-minutes."]}}